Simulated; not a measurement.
{"formula": "FeIr3", "space_group": "Pm-3m", "property": "dilute substitutional solute", "of": {"solute": "Mo"}, "method": {"name": "r²SCAN supercell, relaxed in a fixed cell and corrected for its strain", "program": "dft", "known_error": "In pure non-magnetic metals, plain r²SCAN missed 22 measured heats of solution by 0.13 eV on average and up to 0.5, 32 changes of volume by 0.6 Å³ and up to 3.8, with transition metals' the worst, and 18 bindings with a vacancy by 0.07 eV and up to 0.2, and all three heats at saturation were 0.3 to 0.7 eV too high; no compound was checked; no magnet was checked in this functional."}, "notes": ["One atom of Mo took the place of one of Fe or Ir in an antiferromagnetic supercell of 64 atoms that repeats every 10.7 Å, and the atoms were relaxed in the fixed cell. Each of three unlike sites was calculated.", "The values leave out spin–orbit coupling.", "The remaining notes are on the crystal's structure and ground state.", "A real form can lie above another if it is made at high pressure or temperature. DFT can also misrank two forms, as r²SCAN puts rutile above anatase, and hcp Co above bcc.", "r²SCAN puts the magnetic metals Cr, Fe and Co too low in energy beside many of their compounds, so one that has been made can seem unstable, most of all where that element is among its competing phases.", "r²SCAN can give a metal moments that are too large, or that the real one lacks, and can choose the wrong order."], "caution": "The crystal's structure or ground state is in some doubt; see the notes after the results.", "structure": {"cell": {"a": 3.806}, "sites": [["Fe", "1a", 0, 0, 0], ["Ir", "3c", 0, 0.5, 0.5]], "relaxed_in": "r²SCAN", "starting_structure": "a calculated one from the Materials Project"}, "values": {"replaces": "Fe", "heat_of_solution_from_its_element_eV": -1.66, "chemical_potential_of_the_replaced_atom_for_that_heat_from_its_element_eV": -0.37, "heat_of_solution_at_saturation_eV": -0.31, "change_of_volume_Å3_per_solute_atom": 3.2, "solute_moment_μB": 0.1}, "ground_state": {"method": "r²SCAN", "program": "dft", "energy_above_hull_meV_per_atom": 31, "magnetic_order": "antiferromagnetic"}, "notes_on_the_results": {"notes": ["Its heat of solution on Fe is −1.66 eV, counted from bcc Mo (space group Im-3m), so dissolving it gives off heat. By these energies the host lies above a mixture of other phases, and so can't grow in equilibrium. The conditions that those would set stand in for its growth, with a chemical potential, counted from the element at 0 K, of −0.37 eV for Fe. The heat would be −0.15 eV on Ir and −0.02 eV on Ir. At saturation the heat on Fe is −0.31 eV, with chemical potentials, counted from the elements at 0 K, of −1.36 eV for Mo and −0.37 eV for Fe, in equilibrium with solid FeIr₇ from Alexandria, solid FeIr (structure by analogy) and solid MoIr₃ from the Materials Project. That heat depends on how stable solid FeIr₇ and solid FeIr really are, for which only a predicted structure was used. With little or no cost even then, it may dissolve far beyond the dilute limit, or form a compound that isn't listed. The host lies 31 meV per atom above its competing phases of other formulas, and is taken as level with them for the chemical potentials, which is a convention: setting them by the host and some of those phases could move a heat by many times that much.", "With the Mo on Fe, relaxing moves the nearest atoms: 12 Ir by under 0.01 Å. The Mo stays on the site, and as nearest neighbours has 12 Ir at 2.69 Å. By the cell's stress and the host's bulk modulus, each atom of Mo would swell the crystal by 3.2 Å³, or 23% of a mean atom's volume. The Mo has a moment of 0.11 μB. A real solute's may fluctuate or be screened, which this calculation can't show, and its size and heat depend on it. The cell has a net moment of 3.13 μB, against the solute's.", "On Ir the Mo would change the volume by +1.0 Å³, has a moment of 0.21 μB, and has 8 Ir at 2.67 Å and 4 Fe at 2.73 Å. On Ir it would change the volume by +1.2 Å³, has next to no moment, and has 8 Ir at 2.67 Å and 4 Fe at 2.75 Å.", "No site between the atoms was calculated. Each cell was relaxed again after the Mo had been pushed 0.3 Å off its place, so that no symmetry could hold it. That gained no more than 0.02 eV. A lower form may still have been missed. Zero-point motion and the entropy of vibrations are left out.", "The remaining notes are on the crystal's structure and ground state.", "Another structure of this formula, one from the Materials Project in space group I4/mmm, lies 16 meV per atom below the crystal.", "In its magnetic order, a distortion strains the crystal by up to 0.6%, which is averaged out in the structure that is given."]}, "run_times": {"this_property": ["Choice of a supercell: 3 s on 16 vCPUs (AMD EPYC).", "r²SCAN single point (8 atoms, 1,536 k-points, spin-polarised): 13 s on 16 vCPUs (Intel Xeon).", "r²SCAN single point, 11 runs (spin-polarised): from 13 s (8 atoms, 1,536 k-points) to 5.2 min (64 atoms, 192 k-points) on 16 vCPUs (AMD EPYC), summing to 14 min.", "r²SCAN relaxation in a fixed cell, 9 runs (64 atoms, 16 k-points, spin-polarised): from 32 s (4 steps) to 3.2 min (5 steps) on 16 vCPUs (AMD EPYC), summing to 14 min.", "Together these used 7.5 vCPU-hours.", "Its runs, timed or not, include those on the perfect crystal, but not any shared ones behind its elements' energies and its competing phases."]}}